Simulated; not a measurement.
{"film": "RuSi", "face": "CsCl-type RuSi(110)", "precursor": "RuCp2", "co_reactants": ["SiH2Cl2"], "abbreviations": {"CpH": "cyclopentadiene, C5H6", "Cp": "cyclopentadienyl, C5H5"}, "about": "A calculated cycle of thermal atomic layer deposition (ALD), in growth on one face of the film itself, so it says nothing of nucleation on another material. Its values are calculated, and use a measurement only where they say so. The precursor and the process may never have been tried, and volatility wasn't calculated. * marks an adsorbed species, (g) a gas and (s) a solid. Formulas show which atoms are joined, and no multiple bonds.", "caveat": "In rev-vdW-DF2's tests of this slab with Cl, CO and an adatom, a finer k-mesh than the energies' moved an energy of adsorption by up to 0.03 eV (1.5%), a wider cell (where the site was the same) by 0.02 eV (1.1%), and more held layers by 0.04 eV (2.2%), where the percentages are of those energies' mean size. The film is taken to be this form of the crystal, though it may grow in another, or be amorphous.", "series": ["Thermal ALD on CsCl-type RuSi(110) with SiH2Cl2, in which the metal's precursor changes", "Thermal ALD on CsCl-type RuSi(110) from RuCp2, in which the co-reactant changes", "Thermal ALD from RuCp2 and SiH2Cl2, in which the film or its face changes"], "conditions": "RuCp2 at 10 Pa for 2 s, then SiH2Cl2 at 100 Pa for 10 s, each followed by 5 s in vacuum.", "method": {"slab": "The slab was cut from the crystal at rev-vdW-DF2's lattice (a = 2.931 Å), and is 6.3 Å thick, with its lowest 50% of atoms held and Ru and Si outermost. In rev-vdW-DF2 it had the lowest surface energy of 8 endings of 5 low-index faces that aren't polar, each in its smallest cell, at chemical potentials midway between those of the film's equilibria with its two neighbouring solids.", "dft": "Plane-wave PAW DFT in our DFT code. Each adsorbed fragment and each step was calculated alone on a slab about 11 to 14 Å wide. Learned potentials proposed poses and paths, and rev-vdW-DF2 gave the structures and the adsorbates' harmonic vibrations. r²SCAN+rVV10, optB88-vdW and RPBE are single points on those. optB88-vdW is close kin to rev-vdW-DF2, so their agreement shows little. RPBE has no dispersion, and can leave a molecule unbound on those structures, which acts as a false barrier to its landing, so its kinetics means little for bulky precursors.", "network": "The steps were listed by rule: the loss of each ligand, the scissions of small fragments, chosen transfers of H and of ligands, and the ways to volatile products. A step outside that list may be faster. A metal complex or silane that any of our cycles doses is taken only in the pose in which it lands, even where a step makes it on the face. Some have a form that is lower by 0.2 to about 2 eV, so such a step can be far too slow. A larger ligand breaks down only by the one or two routes that a rough search with the learned potential PET-MAD found easiest, and takes H in one order. That choice matters: for one Ru precursor, adding other cycles' carbon fragments cut the growth 7 to 600 times, and the precursor's own deposition thousands of times.", "rates": "Harmonic transition-state theory, on the adsorbates' own modes less a saddle's lowest, with those under 50 cm⁻¹ raised to that, and ideal gases with their full entropy. There's no tunnelling, and equivalent paths count once. Diffusion and a molecule's landing in its adsorbed state are assumed to have no barrier. An atom joins or leaves a solid, with no barrier, as a bare adatom. On a flat face a lone one usually lies well above the solid, so the last ligand may leave more easily at a real step or island. A metal atom can also do so with one of the face's O, as at a kink, and in a further run with one halogen. Either can give etching, which may or may not be real. Where DFT's layers of a compound film's own elements, or of Al or Zn, gather into islands, atoms also pass straight between those and the solids, which can speed etching as well as growth, though a step's values are a lone adatom's. Other atoms first have to leave theirs.", "simulation": "Our own mean-field rate equations, with 15 sites a nm² and nothing fitted to measurements, ran from the clean face for up to 100 cycles. Residues can go on building up for thousands, so even a growth that isn't marked as still changing may later fall, or stop. By-products never return, one with a metal, Si or B but no C or H leaves no faster than its vapour pressure in that functional allows (where it isn't also a reactant, and the calculated solids and 100 Pa of O2 can make it up; RPBE's is often many powers of ten above the others', and can give false etching), and the face keeps its structure. In a cycle, residues stay on top and block the face, and a solid that their chemical potentials favour is only noted. The precursor was also run by itself, on the steps that all its cycles on this face share, and once more with its metal's carbides, nitrides, oxides and phosphides free to grow and one atomic layer of the film within reach. Any carbon of its own can also become graphite, with no barrier, in a third such run, and in no other. In those three its own O, and its N except on a nitride, are crowded as its other fragments are. No other solid has a surface of its own, so the model can miss the growth of an oxide that ends a real window. The cycles ended sooner only where they repeated exactly, or were very slow to integrate. Any others are marked as still changing if their deposit varied by over 5% plus 0.005 atoms a nm² in the last 30, unless they swing. A swing's mean can depend on the time steps. The metal and each calculated compound of the film's two elements can grow, with no barrier to nucleation or to mixing, though a bare metal atom reaches a compound only through its pure solid, and one atomic layer of the earlier film can react in each cycle, or in the whole of a reactant's run by itself. Many windows rest on that depth. Si or B that nothing takes up stays adsorbed, so its dose limits itself by assumption. Bare foreign adatoms that are under 1e-20 a site name no solid, unless the face also holds islands of them, or bare carbon chains. A gas whose solids weren't calculated is assumed to have another halide's vapour pressure: RuCl3 takes RuI3's. In rev-vdW-DF2 at 300 °C, 37 pairs of one metal's like chlorides, bromides and iodides, of which at least one was under 100 Pa, differed by a mean 0.8 powers of ten (6% of the free energy of vaporisation), and Mo's and Rh's fluorides by up to 4.", "crowding": "A fragment's binding weakens as in DFT's layers of it, or of one with the same two or more atoms other than H, and steeply beyond the densest, which a small cell can make too sharp for a large ligand. Any other, and NH3, is raised by the layer's spreading pressure times its van der Waals footprint, and if it's volatile by at most its binding. Any attraction in DFT's layers is left out, unless single atoms gather into islands. A gas with a calculated vapour pressure counts as volatile above 1e-4 Pa, a sharp switch that can itself start or stop the growth. Only this cycle's own layers lend their curves, so another cycle on this face may crowd the same fragment differently. A molecule that may lie on top of the layer takes almost no room, so one that evaporates slowly can pile up past a layer. A metal complex's saddle is raised as its reactants are, and any other by the mean of its two sides. There are no hydrogen bonds between unlike species, so NH3 and H2O are hindered too much. In 5678 of our rev-vdW-DF2 calculations of a fragment or a saddle in a layer of another, made after this rule was chosen, the mean rise was 0.52 eV, and 0.80 eV by this rule, whose mean error was 0.50 eV (77% of the rises' mean size). 40% of those layers were of O, CO, Cl or F, and 75% on pure metals. A full layer can jam, since a step's products need their whole size in it, which can give a false lack of growth. Growth can be very sensitive to those sizes: making one residue 7% smaller cut one cycle's a hundredfold, and giving fragments that differ only in H their own sizes, in place of one, moved some onsets by over 200 K, in several functionals alike. The model also assumes that H crowds only H, that bare metal atoms crowd only each other, that a co-reactant's own O, N, halogen, Si, B, Al or Zn species crowd only each other (but for O beside a halide or oxide precursor), and that all the rest crowd each other. In DFT's layers those groups do crowd each other. The assumption stands in for a real layer's defects and for reactions on top of it, so the groups' amounts can add up to more than a real face holds. One further run has a single group. Where a layer was calculated in two cells, and its lone fragment binds more strongly in the wider one than in the narrower, that gain is left out, as is any smaller repulsion."}, "checks_against_measurements": ["This model missed our pass mark against published processes (70% of each outcome right, and temperatures within 50 K, better than guessing their median and 75% in order). So did an earlier version, whose cases guided its changes. It ran at its own doses, on flat faces, and is fitted to no case, but wasn't built blind to any. Growth counted, self-limited or not, at any temperature that the paper tried, unless one foreign solid stayed favoured. The figures are rev-vdW-DF2's. Its new cases are too few for a pass. Of 6 processes that grew the metal, it grew it in 3, but all of those are just old cases with one more dose. In 6 that grew an oxide or a nitride, it grew no metal, but nothing else either. For 7 precursors, its temperatures of decomposition were a mean 219 K from the published ones (42% of the absolute temperature; +162 K with its sign), or 120 K (23%; +40 K) if their carbon can become graphite, against 85 K for guessing their median. Many of the published ones are only upper bounds, and one is disputed. On the old cases, which are no test of the changes, it grew the metal in 19 of the 24 that did (RPBE in 4, and rev-vdW-DF2 in 2 if every adsorbate crowds every other), and wrongly in 3 of the 11 that didn't. It was off by 78 K (16%; +58 K) in 18 lowest reported temperatures of growth, against 47 K for guessing, and by 267 K (50%; +255 K) in 8 of decomposition, or 126 K (24%; +37 K) with graphite, against 86 K. Temperatures outside 50 to 650 °C count as those ends, and without graphite 9 of the 15 precursors didn't decompose below 650 °C. Most of the processes that grew the metal burn the ligands of Ru, Rh or Ir, and none confirms the model's growth from a chloride, or of a silicide or an aluminide.", "Against the tabulated enthalpies of 26 whole reactions of 12 precursors (halides, carbonyls and RuO₄), for each molecule of precursor, the mean absolute error was 1.57 eV (47% of the mean size) in rev-vdW-DF2, 1.59 (47%) in r²SCAN+rVV10, 1.94 (57%) in optB88-vdW and 1.76 (52%) in RPBE. Every one was too far uphill in every method, so the methods' spread doesn't show this error. VASP repeated three of them in all but RPBE, and was a further 0.05 to 0.36 eV uphill (2% to 13% of the error). In rev-vdW-DF2, 93 differences between them of over 0.3 eV (5.1 on average) were 15% off, and 95% had the right sign. So rev-vdW-DF2 missed our pass mark (0.5 eV and 15%). For 3 that burn two precursors' ligands, the mean absolute error was 5.53 eV (8.9% of the mean size) in rev-vdW-DF2, 4.46 (7.1%) in r²SCAN+rVV10, 5.67 (9.1%) in optB88-vdW and 4.88 (7.8%) in RPBE. So rev-vdW-DF2 missed our pass mark (the same).", "Against 15 barriers of small molecules on Ru, Rh, Ir and NiAl, derived from measurements (three are those of functionals that match molecular beams, one of them RPBE), the mean absolute error was 0.41 eV (46% of the mean size) in rev-vdW-DF2, 0.50 (55%) in r²SCAN+rVV10, 0.35 (39%) in optB88-vdW and 0.16 (18%) in RPBE. On average rev-vdW-DF2 put the 7 from the gas 0.56 eV (77%) too low, the 5 splittings on the surface 0.29 eV (31%) too low and the 3 recombinations 0.28 eV (22%) too high. In rev-vdW-DF2, 29 differences between them of over 0.2 eV (0.87 on average) were 58% off, and 86% had the right sign. So rev-vdW-DF2 missed our pass mark (0.2 eV and 25%, with differences under 50% off and 85% right in sign). RPBE met it. Trends between faces are barely tested. No measured case had a halogen, a precursor or a large ligand, or was on Mo or a silicide.", "Against 9 binding energies of H, O and small molecules on Ru, Rh and Ir, derived from measurements, the mean absolute error was 0.33 eV (29% of the mean size) in rev-vdW-DF2, 0.49 (43%) in r²SCAN+rVV10, 0.33 (29%) in optB88-vdW and 0.29 (25%) in RPBE. In rev-vdW-DF2, all of them were too strong. RPBE's error is mostly that of NH₃ and two alkanes, which it binds too weakly or not at all. In rev-vdW-DF2, 7 differences between them of over 0.2 eV (0.61 on average) were 25% off, and 100% had the right sign. So rev-vdW-DF2 missed our pass mark (0.2 eV and 25%, with differences under 50% off and 85% right in sign). Trends between faces are barely tested. No measured case had a halogen, a precursor or a large ligand, or was on Mo or a compound."], "this_network": {"fragments": 74, "steps": {"with a saddle": 93, "with no saddle on their lowest proposed path": 1, "with an estimated top": 3, "dropped, since a fragment of theirs falls apart by itself": 1}, "layers": 14}, "how_steps_are_given": "Each functional's list is the reaction energy and the barrier (electronic, in eV), and log10 of the rate constant per second at 200, 300 and 400 °C. All are for the bare face, and count from reactants that lie apart, so crowding changes them. A rate is the constant times each reactant's coverage, and a landing's is for one site at its dose's pressure. The bonds and the prefactor are rev-vdW-DF2's, and the prefactor goes with the electronic barrier at 300 °C. The lists of fastest steps rank only scissions, chosen transfers and desorption, and not additions or most other reverse steps, which may be faster.", "cycle": {"simulation": "rev-vdW-DF2's at 350 °C", "outcome": "self-limited growth, off the film's composition, with solid SiC favoured", "its last cycle's balance for each Ru atom, to two figures, without traces but with side reactions, which an endless supply of gas can make huge": "RuCp2(g) + 330000 SiH2Cl2(g) → 0.5 Ru2Si3(s) + 1.5 CpH(g) + 2.9 SiHCl3(g) + 330000 SiCl2(g) + 1.2 C2H4(g) + 0.14 SiH3Cl(g) + 0.12 C2H2(g) + 330000 H2(g) + 0.26 HCl(g)", "route": "One closed route along that cycle's net flows, for one unit of Ru2Si3. Others run beside it, so its net reaction needn't be the balance.", "net": {"reaction": "2 RuCp2(g) + 9 SiH2Cl2(g) → Ru2Si3(s) + 4 CpH(g) + 6 SiHCl3(g) + 4 H2(g)", "electronic energy, and free energy at 200, 300 and 400 °C with each gas at 1 bar, in eV": {"rev-vdW-DF2": [-3.69, -5.28, -5.61, -5.94], "r²SCAN+rVV10": [-3.55, -5.13, -5.47, -5.8], "optB88-vdW": [-3.3, -4.88, -5.22, -5.55], "RPBE": [-2.95, -4.54, -4.87, -5.2]}, "agreement": "The functionals agree on the sign at 300 °C, where they differ by up to 0.74 eV, or 14% of its mean size.", "by_other_methods": {"about": "Enthalpy at 298 K, partly from measurement. The gases and the solid's free atoms are in each method, in Gaussians, with rev-vdW-DF2's vibrations. The atoms condense by their elements' measured enthalpies of sublimation (CRC Handbook, 2000), and a compound forms from its elements in rev-vdW-DF2. It has no spin–orbit coupling, whose lowering of a heavy atom would put deposition further downhill. No rate or simulation uses it. Against the tabulated enthalpies of 12 reductions of gaseous halides and oxides by H₂, the mean absolute error was 0.46 eV (20% of the mean size) in ωB97M-V, 0.55 (23%) in ωB97M(2) and 0.35 (15%) in CCSD(T). So ωB97M-V missed our pass mark (0.5 eV and 15%). On the 26 reactions by which the slabs' methods were checked, the mean absolute error was 0.72 eV (21% of the mean size) in ωB97M-V, 0.85 (25%) in ωB97M(2) and 0.32 (9.4%) in CCSD(T). On the 3 that burn ligands, the mean absolute error was 1.68 eV (2.7% of the mean size) in ωB97M-V, 1.68 (2.7%) in ωB97M(2) and 0.32 (2.1%) in CCSD(T) (on the 1 that gave a value). No scored case had Rh or Ir.", "enthalpy_at_25_°C_eV": {"CCSD(T)": -3.11, "ωB97M-V": -3.48, "ωB97M(2)": -2.08}}}, "doses": [{"dose": "RuCp2", "sum": "2 RuCp2(g) → 2 Ru(cyclo[CCHCHCHCH])(Cp)* + H2(g)", "steps": [{"step": "RuCp2(g) → RuCp2*", "times": "2", "rev-vdW-DF2": [-0.57, 0.0, 3.7, 3.7, 3.6], "r²SCAN+rVV10": [-0.71, 0.0, 3.7, 3.7, 3.6], "optB88-vdW": [-0.64, 0.0, 3.7, 3.7, 3.6], "RPBE": [0.42, 0.42, -4.5, -3.5, -2.7]}, {"step": "RuCp2* → Ru(cyclo[CCHCHCHCH])(Cp)* + H*", "times": "2", "rev-vdW-DF2": [-0.98, 0.32, 9.9, 10.3, 10.6], "r²SCAN+rVV10": [-0.97, 0.37, 9.4, 9.9, 10.2], "optB88-vdW": [-0.88, 0.39, 9.1, 9.6, 10.0], "RPBE": [0.08, 0.67, 6.2, 7.2, 8.0], "bonds_at_the_saddle": "C–H 1.57 Å", "log10_prefactor": 13.1}, {"step": "2 H* → H2*", "rev-vdW-DF2": [0.1, 0.2, 10.9, 11.2, 11.5], "r²SCAN+rVV10": [0.07, 0.17, 11.2, 11.5, 11.7], "optB88-vdW": [0.12, 0.24, 10.4, 10.8, 11.2], "RPBE": [0.05, 0.16, 11.3, 11.6, 11.8], "bonds_at_the_saddle": "H–H 1.32 Å", "log10_prefactor": 12.9}, {"step": "H2* → H2(g)", "rev-vdW-DF2": [0.35, 0.35, 11.5, 12.1, 12.4], "r²SCAN+rVV10": [0.48, 0.48, 10.1, 10.9, 11.4], "optB88-vdW": [0.26, 0.26, 12.5, 12.8, 13.1], "RPBE": [13.0, 13.1, 13.1], "log10_prefactor": 15.1}]}, {"dose": "SiH2Cl2", "sum": "2 Ru(cyclo[CCHCHCHCH])(Cp)* + 9 SiH2Cl2(g) → Ru2Si3(s) + 4 CpH(g) + 6 SiHCl3(g) + 3 H2(g)", "steps": [{"step": "Ru(cyclo[CCHCHCHCH])(Cp)* → Ru(Cp)* + cyclo[CCHCHCHCH]*", "times": "2", "rev-vdW-DF2": [0.43, 1.12, 1.3, 3.3, 4.8], "r²SCAN+rVV10": [0.37, 1.12, 1.3, 3.4, 4.8], "optB88-vdW": [0.37, 1.09, 1.6, 3.6, 5.0], "RPBE": [0.26, 0.97, 2.9, 4.7, 5.9], "bonds_at_the_saddle": "Ru–C 3.26 Å", "log10_prefactor": 13.2}, {"step": "Ru(Cp)* → Ru(cyclo[CCHCHCHCH])* + H*", "times": "2", "rev-vdW-DF2": [0.67, 1.44, -1.7, 0.7, 2.4], "r²SCAN+rVV10": [0.72, 1.54, -2.8, -0.2, 1.6], "optB88-vdW": [0.79, 1.6, -3.4, -0.7, 1.2], "RPBE": [0.98, 1.73, -4.8, -1.9, 0.2], "bonds_at_the_saddle": "C–H 1.74 Å", "log10_prefactor": 13.3}, {"step": "Ru(cyclo[CCHCHCHCH])* → Ru* + cyclo[CCHCHCHCH]*", "times": "2", "note": "Its lowest proposed path only rose, with no saddle, so the barrier is a lower bound for that path.", "rev-vdW-DF2": [1.29, 1.74, -4.7, -1.5, 0.7], "r²SCAN+rVV10": [1.18, 1.79, -5.2, -1.9, 0.4], "optB88-vdW": [1.15, 1.6, -3.2, -0.3, 1.8], "RPBE": [1.38, 1.75, -4.8, -1.6, 0.7], "log10_prefactor": 13.8}, {"step": "SiH2Cl2(g) → SiH2Cl2*", "times": "9", "rev-vdW-DF2": [-1.69, 0.0, 4.9, 4.9, 4.8], "r²SCAN+rVV10": [-1.89, 0.0, 4.9, 4.9, 4.8], "optB88-vdW": [-1.51, 0.0, 4.9, 4.9, 4.8], "RPBE": [-0.79, 0.0, 4.9, 4.9, 4.8]}, {"step": "SiH2Cl2* → SiHCl2* + H*, with no saddle by assumption", "times": "9", "note": "Many starts of SiH2Cl2* fell apart as they relaxed on the learned potential PET-MAD, so the simulation lets it split and rejoin with no saddle, beside any path that has one. DFT didn't test that.", "reaction_energy_eV": {"rev-vdW-DF2": -0.05, "r²SCAN+rVV10": 0.0, "optB88-vdW": -0.08, "RPBE": -0.04}}, {"step": "SiHCl2* → SiHCl* + Cl*", "times": "3", "rev-vdW-DF2": [0.56, 0.73, 5.2, 6.5, 7.5], "r²SCAN+rVV10": [0.67, 0.78, 4.6, 6.1, 7.1], "optB88-vdW": [0.54, 0.79, 4.6, 6.1, 7.1], "RPBE": [0.67, 0.86, 3.9, 5.4, 6.5], "bonds_at_the_saddle": "Si–Cl 2.83 Å", "log10_prefactor": 13.0}, {"step": "SiHCl2* → SiCl2* + H*", "times": "6", "rev-vdW-DF2": [0.14, 0.44, 9.5, 10.2, 10.8], "r²SCAN+rVV10": [0.21, 0.55, 8.3, 9.2, 9.9], "optB88-vdW": [0.14, 0.46, 9.2, 10.0, 10.6], "RPBE": [0.17, 0.5, 8.9, 9.8, 10.4], "bonds_at_the_saddle": "Si–H 3.47 Å", "log10_prefactor": 14.1}, {"step": "SiHCl* → SiCl* + H*", "times": "3", "rev-vdW-DF2": [0.0, 10.5, 11.0, 11.3], "r²SCAN+rVV10": [-0.04, 10.4, 10.9, 11.3], "optB88-vdW": [0.09, 0.44, 9.3, 10.0, 10.5], "RPBE": [0.02, 0.37, 10.0, 10.6, 11.0], "bonds_at_the_saddle": "Si–H 3.38 Å", "log10_prefactor": 13.9}, {"step": "cyclo[CCHCHCHCH]* + H* → (Cp)*", "times": "4", "rev-vdW-DF2": [-0.36, 0.77, 5.0, 6.4, 7.4], "r²SCAN+rVV10": [0.84, 4.3, 5.8, 6.9], "optB88-vdW": [-0.3, 0.84, 4.2, 5.8, 6.9], "RPBE": [-0.35, 0.67, 6.1, 7.3, 8.2], "bonds_at_the_saddle": "C–H 1.70 Å", "log10_prefactor": 13.2}, {"step": "(Cp)* + H* → CpH*", "times": "4", "rev-vdW-DF2": [-0.29, 0.78, 5.4, 6.8, 7.8], "r²SCAN+rVV10": [-0.29, 0.81, 5.0, 6.5, 7.6], "optB88-vdW": [-0.3, 0.74, 5.7, 7.1, 8.0], "RPBE": [-0.39, 0.61, 7.1, 8.2, 9.0], "bonds_at_the_saddle": "C–H 1.65 Å", "log10_prefactor": 13.6}, {"step": "CpH* → CpH(g)", "times": "4", "rev-vdW-DF2": [1.41, 1.41, 3.9, 6.3, 8.0], "r²SCAN+rVV10": [1.52, 1.52, 2.7, 5.4, 7.2], "optB88-vdW": [1.28, 1.28, 5.3, 7.5, 9.0], "RPBE": [0.1, 0.1, 13.0, 13.1, 13.1], "log10_prefactor": 18.7}, {"step": "SiCl* → Cl* + Si*", "times": "3", "rev-vdW-DF2": [0.71, 0.82, 3.9, 5.4, 6.5], "r²SCAN+rVV10": [0.86, 0.99, 2.1, 4.0, 5.2], "optB88-vdW": [0.72, 0.79, 4.2, 5.7, 6.7], "RPBE": [1.0, 1.05, 1.4, 3.4, 4.7], "bonds_at_the_saddle": "Si–Cl 2.49 Å", "log10_prefactor": 12.6}, {"step": "SiCl2* + Cl* → SiCl3*", "times": "6", "rev-vdW-DF2": [-0.38, 0.42, 7.9, 8.7, 9.3], "r²SCAN+rVV10": [-0.47, 0.43, 7.9, 8.7, 9.2], "optB88-vdW": [-0.44, 0.36, 8.6, 9.3, 9.7], "RPBE": [-0.43, 0.38, 8.4, 9.1, 9.6], "bonds_at_the_saddle": "Si–Cl 4.38 Å", "log10_prefactor": 12.4}, {"step": "SiCl3* + H* → SiHCl3*, with no saddle by assumption", "times": "6", "note": "Many starts of SiHCl3* fell apart as they relaxed on the learned potential PET-MAD, so the simulation lets it split and rejoin with no saddle, beside any path that has one. DFT didn't test that.", "reaction_energy_eV": {"rev-vdW-DF2": 1.3, "r²SCAN+rVV10": 1.28, "optB88-vdW": 1.22, "RPBE": 1.13}}, {"step": "SiHCl3* → SiHCl3(g)", "times": "6", "rev-vdW-DF2": [0.39, 0.39, 12.4, 13.0, 13.1], "r²SCAN+rVV10": [0.52, 0.52, 11.0, 11.8, 12.3], "optB88-vdW": [0.43, 0.43, 12.1, 12.7, 13.0], "RPBE": [-0.53, 0.0, 13.0, 13.1, 13.1], "log10_prefactor": 16.4}, {"step": "2 H* → H2*", "times": "3", "values": "as above"}, {"step": "H2* → H2(g)", "times": "3", "values": "as above"}, {"step": "Ru* → Ru(s)", "times": "2", "reaction_energy_eV": {"rev-vdW-DF2": -1.86, "r²SCAN+rVV10": -1.65, "optB88-vdW": -1.77, "RPBE": -1.63}}, {"step": "2/3 Ru(s) + Si* → 1/3 Ru2Si3(s)", "times": "3", "reaction_energy_eV": {"rev-vdW-DF2": -1.12, "r²SCAN+rVV10": -1.31, "optB88-vdW": -1.09, "RPBE": -1.26}}]}]}, "competing_reactions": {"fastest_steps_of_each_reactant_and_ligand": {"RuCp2*": [{"step": "RuCp2* → RuCp2(g)", "rev-vdW-DF2": [0.57, 0.57, 10.6, 11.5, 12.1], "r²SCAN+rVV10": [0.71, 0.71, 9.1, 10.2, 11.0], "optB88-vdW": [0.64, 0.64, 9.8, 10.8, 11.5], "RPBE": [-0.42, 0.0, 13.0, 13.1, 13.1], "log10_prefactor": 16.5}, {"step": "RuCp2* + H* → Ru(Cp)* + CpH*", "note": "Its top isn't a converged saddle, but is held where a learned potential's was.", "rev-vdW-DF2": [-1.2, 10.8, 11.0, 11.1], "r²SCAN+rVV10": [-1.22, 0.19, 10.1, 10.4, 10.7], "optB88-vdW": [-1.11, 0.08, 11.4, 11.5, 11.6], "RPBE": [-0.4, 0.08, 11.3, 11.4, 11.5], "log10_prefactor": 12.1}, {"step": "RuCp2* → Ru(cyclo[CCHCHCHCH])(Cp)* + H*", "values": "as above"}], "SiH2Cl2*": [{"step": "SiH2Cl2* → SiHCl2* + H*, with no saddle by assumption", "values": "as above"}, {"step": "SiH2Cl2* → SiHCl2* + H*", "rev-vdW-DF2": [-0.05, 0.29, 10.8, 11.3, 11.6], "r²SCAN+rVV10": [0.0, 0.39, 9.8, 10.4, 10.9], "optB88-vdW": [-0.08, 0.28, 10.8, 11.3, 11.7], "RPBE": [-0.04, 10.4, 10.9, 11.3], "bonds_at_the_saddle": "Si–H 3.25 Å", "log10_prefactor": 13.8}, {"step": "SiH2Cl2* → SiH2Cl* + Cl*", "rev-vdW-DF2": [0.29, 0.94, 2.9, 4.7, 5.9], "r²SCAN+rVV10": [0.38, 1.03, 1.9, 3.8, 5.2], "optB88-vdW": [0.24, 0.88, 3.5, 5.2, 6.3], "RPBE": [0.38, 1.0, 2.2, 4.1, 5.4], "bonds_at_the_saddle": "Si–Cl 2.88 Å", "log10_prefactor": 12.9}, {"step": "SiH2Cl2* → SiH2Cl2(g)", "rev-vdW-DF2": [1.69, 1.69, -1.0, 2.0, 4.2], "r²SCAN+rVV10": [1.89, 1.89, -3.2, 0.2, 2.6], "optB88-vdW": [1.51, 1.51, 0.8, 3.6, 5.5], "RPBE": [0.79, 0.79, 8.6, 10.0, 10.9], "log10_prefactor": 16.9}], "(Cp)*": [{"step": "(Cp)* → cyclo[CCHCHCHCH]* + H*", "rev-vdW-DF2": [0.36, 1.13, 3.2, 5.1, 6.5], "r²SCAN+rVV10": [1.17, 2.9, 4.9, 6.2], "optB88-vdW": [0.3, 1.15, 3.1, 5.0, 6.4], "RPBE": [0.35, 1.02, 4.4, 6.1, 7.3], "bonds_at_the_saddle": "C–H 1.70 Å", "log10_prefactor": 15.1}]}, "the_precursor_alone": {"about": "One dose and purge of the precursor on the clean face at 400 °C, in rev-vdW-DF2's simulation.", "gases_given_off_less_taken_up_per_nm2": {"H2(g)": 3.0, "RuCp2(g)": -1.4, "C2H2(g)": 0.8}, "left_on_each_nm2": {"CHCHC*": 3.1, "C2*": 1.4, "CHC*": 0.11, "cyclo[CCHCHCHCH]*": 0.074}, "one_of_its_routes": "3 RuSi(s) + RuCp2(g) → Ru4Si3(s) + 2 CHCHC* + 3 H2(g) + 2 C2*", "steps": [{"step": "RuCp2(g) → RuCp2*", "values": "as above"}, {"step": "RuCp2* → Ru(cyclo[CCHCHCHCH])(Cp)* + H*", "values": "as above"}, {"step": "Ru(cyclo[CCHCHCHCH])(Cp)* → Ru(Cp)* + cyclo[CCHCHCHCH]*", "values": "as above"}, {"step": "Ru(Cp)* → Ru(cyclo[CCHCHCHCH])* + H*", "values": "as above"}, {"step": "Ru(cyclo[CCHCHCHCH])* → Ru* + cyclo[CCHCHCHCH]*", "values": "as above"}, {"step": "cyclo[CCHCHCHCH]* → CHCHCHCHC*", "times": "2", "rev-vdW-DF2": [0.21, 1.29, -0.3, 2.0, 3.7], "r²SCAN+rVV10": [0.17, 1.36, -1.0, 1.5, 3.2], "optB88-vdW": [0.01, 1.35, -0.9, 1.6, 3.3], "RPBE": [0.22, 1.38, -1.2, 1.3, 3.1], "bonds_at_the_saddle": "C–C 2.08 Å", "log10_prefactor": 13.4}, {"step": "CHCHCHCHC* → CHCHCHC* + CH*", "times": "2", "rev-vdW-DF2": [0.71, 1.14, 1.1, 3.1, 4.6], "r²SCAN+rVV10": [0.69, 1.22, 0.2, 2.4, 3.9], "optB88-vdW": [0.98, 1.41, -1.8, 0.7, 2.5], "RPBE": [1.12, 1.35, -1.2, 1.2, 2.9], "bonds_at_the_saddle": "C–C 1.98 Å", "log10_prefactor": 13.1}, {"step": "CHCHCHC* → CHCHC* + CH*", "times": "2", "rev-vdW-DF2": [0.31, 1.54, -2.5, 0.2, 2.1], "r²SCAN+rVV10": [0.36, 1.6, -3.2, -0.3, 1.7], "optB88-vdW": [0.23, 1.63, -3.5, -0.6, 1.5], "RPBE": [0.34, 1.57, -2.8, 0.0, 1.9], "bonds_at_the_saddle": "C–C 2.14 Å", "log10_prefactor": 13.7}, {"step": "CH* → C* + H*", "times": "4", "rev-vdW-DF2": [0.42, 1.08, 3.0, 4.8, 6.1], "r²SCAN+rVV10": [0.34, 1.17, 2.0, 4.0, 5.4], "optB88-vdW": [0.44, 1.0, 3.9, 5.5, 6.7], "RPBE": [0.61, 1.19, 1.8, 3.8, 5.2], "bonds_at_the_saddle": "C–H 1.75 Å", "log10_prefactor": 14.3}, {"step": "2 C* → C2*", "times": "2", "note": "Its top isn't a converged saddle, but is held where a learned potential's was.", "rev-vdW-DF2": [-0.04, 0.5, 2.7, 4.3], "r²SCAN+rVV10": [0.17, 1.46, -2.1, 0.6, 2.5], "optB88-vdW": [-0.14, 1.2, 0.7, 2.9, 4.4], "RPBE": [-0.55, 1.02, 2.6, 4.4, 5.7], "log10_prefactor": 13.4}, {"step": "2 H* → H2*", "times": "3", "values": "as above"}, {"step": "H2* → H2(g)", "times": "3", "values": "as above"}, {"step": "Ru* → Ru(s)", "values": "as above"}, {"step": "4 RuSi(s) → Ru4Si3(s) + Si*", "times": "3/4", "reaction_energy_eV": {"rev-vdW-DF2": 1.35, "r²SCAN+rVV10": 1.62, "optB88-vdW": 1.16, "RPBE": 1.5}}, {"step": "4/3 Ru(s) + Si* → 1/3 Ru4Si3(s)", "times": "3/4", "reaction_energy_eV": {"rev-vdW-DF2": -1.29, "r²SCAN+rVV10": -1.57, "RPBE": -1.47}}]}, "by_thermodynamics": {"about": "Each reactant's most favourable overall reaction by itself or with the film, whatever its rate, among the calculated solids and this network's gases, by rev-vdW-DF2's free energy at 300 °C.", "RuCp2": {"reaction": "RuCp2(g) → Ru(s) + 15/2 C(s) + 5/2 CH4(g)", "electronic energy, and free energy at 200, 300 and 400 °C with each gas at 1 bar, in eV": {"rev-vdW-DF2": [-4.56, -5.42, -5.58, -5.74], "r²SCAN+rVV10": [-4.64, -5.5, -5.66, -5.82], "optB88-vdW": [-4.73, -5.59, -5.76, -5.91], "RPBE": [-3.37, -4.23, -4.39, -4.54]}, "agreement": "The functionals agree on the sign at 300 °C, where they differ by up to 1.37 eV, or 26% of its mean size."}, "SiH2Cl2": {"reaction": "RuSi(s) + SiH2Cl2(g) → 1/2 Ru2Si3(s) + 1/2 SiCl4(g) + H2(g)", "electronic energy, and free energy at 200, 300 and 400 °C with each gas at 1 bar, in eV": {"rev-vdW-DF2": [-0.4, -0.57, -0.59, -0.62], "r²SCAN+rVV10": [-0.5, -0.53, -0.56], "optB88-vdW": [-0.39, -0.56, -0.59, -0.62], "RPBE": [-0.23, -0.4, -0.43, -0.46]}}}, "decomposition_in_the_gas": {"method": "Single points in Gaussian bases in our DFT code, on PBE0-D3(BJ) structures, for the single steps that a search with the learned potential OrbMol-v2 found likeliest. Saddles have transition-state theory's rates, and bonds that break without one a ceiling, from rejoining at every collision. The rates are for 10 Pa of the vapour in 100 Pa of N2, and are forward ones alone, so less is lost where the products rejoin. Surfaces, chains and routes of several steps aren't counted, and can be far faster. Against 5 measured rates of silanes' and aluminium alkyls' eliminations at high pressure, the rates were off by a mean factor of 18.1 in ωB97M-V, 19.8 in PBE0-D3(BJ) and 86.0 in r²SCAN-D4. As free-energy barriers, in ωB97M-V, 8 differences between them of over 0.2 eV (0.68 on average) were 29% off, and 100% had the right sign. So ωB97M-V missed our pass mark (tenfold, with differences under 50% off and 85% right in sign). No transition metal's rate was checked, nor the slowing at low pressure. These rates aren't in the simulation.", "RuCp2": {"fastest_at_400_°C": "RuCp2 → Ru(cyclo[CCHCHCHCH])Cp + H", "log10 of a ceiling on the calculated channels' forward rate per second at 200, 300 and 400 °C": {"ωB97M-V": [-35.8, -26.4, -19.7], "PBE0-D3(BJ)": [-33.4, -24.4, -18.0], "r²SCAN-D4": [-32.1, -23.3, -17.1], "ωB97M(2)": [-35.1, -25.8, -19.2], "CCSD(T)": [-34.8, -25.5, -19.0]}}, "SiH2Cl2": {"fastest_at_400_°C": "SiH2Cl2 → SiHCl + HCl", "log10 of the calculated channels' forward rate per second at 200, 300 and 400 °C": {"ωB97M-V": [-18.9, -13.3, -9.4], "PBE0-D3(BJ)": [-17.4, -12.1, -8.4], "r²SCAN-D4": [-18.2, -12.7, -8.9], "ωB97M(2)": [-19.7, -14.0, -10.0], "CCSD(T)": [-19.3, -13.6, -9.7]}}}}, "simulated_growth": {"about": "Simulated every 25 °C. Growth is the metal's atoms a nm² in the last cycle, and counts from 0.15. It's unlimited, as in chemical vapour deposition, if it's over 30 or if a dose of the precursor by itself still deposits over a quarter as much after 200 to 1,900 s of it, on the shared steps, which lack any traps or routes that this cycle's add. That deposit may then still be changing, by tenfold or more. What one reactant deposits otherwise is named at about that share, and etching is a net loss of the metal. Such rates assume an endless supply of gas. Self-limited growth needn't be saturated, since the cycle may clear the residues that stop a reactant by itself. A window is where growth is self-limited, the metal's share of the deposit is within 9 at.% of the film's, the precursor doesn't go on depositing with its residues, and no foreign solid is named. One is named only if it's favoured at the end of every dose (in unlimited growth, of the precursor's), among the elements and the incomplete set of compounds, nearly all binary, that were calculated. The face also has to hold over one atom a nm² of each of its foreign elements, even if only in whole ligands, so a solid may be favoured within a window too. Of several, the one that gains most for each of its atoms is named, though another may be more stable. All four functionals put every checked deposition from a halide, a carbonyl or RuO4 too far uphill, by about half of its enthalpy's mean size, so a lack of growth, or etching, may be false even where they agree.", "doubt": "Any metal from the precursor by itself grows at this compound face's rates, though it would soon cover the face, so such growth may be false. The precursor's carbon has no sink in the model's main runs, so any that stays shuts the face, and limits the growth by assumption. A lack of deposition by the precursor alone, or a window's upper end, is therefore no sign that it's stable. In the other limit, if its carbon can also become graphite with no barrier, which may be too easy, the precursor alone first goes on depositing at 350 °C in rev-vdW-DF2. Only bare C atoms and chains become graphite, so any other fragments can jam the face, and delay that by over 100 K. ", "rev-vdW-DF2": {"outcomes": {"50 °C": "no growth of RuSi", "75 to 275 °C": "no growth of RuSi, with solid SiC favoured", "300 to 375 °C": "self-limited growth, off the film's composition, with solid SiC favoured", "400 to 650 °C": "self-limited growth, off the film's composition"}, "°C": [100, 150, 200, 250, 300, 350, 400], "Ru in a cycle": [0, 0, 0, 0.021, 0.54, 1.1, 1.4], "Si in a cycle": [0, 0, 0, 0.032, 0.81, 1.7, 2.1], "Ru from the precursor alone, with no sink for its carbon": [0, 0, 0, 0, 0.0097, 0, 0], "Ru from the precursor alone, if its residues can form solids, and its carbon graphite, with no barrier": [0, 0, 0, 0, 0.012, 0.63, 2.7], "C left in broken ligands by its first dose": [9.4, 9.4, 9.4, 9.4, 9.6, 10, 13], "at_275_°C_where_the_cycles_give_no_growth": {"left_on_each_nm2": {"Si*": 13, "Ru(cyclo[CCHCHCHCH])*": 2.0, "Ru(Cp)*": 0.56, "Ru(cyclo[CCHCHCHCH])(Cp)*": 0.18}, "most_limiting_step": "Ru(cyclo[CCHCHCHCH])* → Ru* + cyclo[CCHCHCHCH]*, in the dose and purge of RuCp2. Its barrier on the bare face is 1.74 eV. Made ten times faster both ways, it raises the growth a few cycles later from 0.14 to 0.67, the most of 22 tried that pile up no residue. Over the last 20 of 200 more cycles the mean growth is 0.67 with that haste, and 0.14 without. It makes a bare adatom, which real growth may not need."}}, "r²SCAN+rVV10": {"outcomes": {"50 to 75 °C": "no growth of RuSi", "100 °C": "no growth of RuSi, with solid C favoured", "125 to 300 °C": "no growth of RuSi, with solid SiC favoured", "325 to 400 °C": "self-limited growth, off the film's composition, with solid SiC favoured", "425 to 650 °C": "self-limited growth, off the film's composition"}, "°C": [100, 150, 200, 250, 300, 350, 400], "Ru in a cycle": [0, 0, 0, 0, 0.086, 0.88, 1.3], "Si in a cycle": [0.0052, 0, 0, 0, 1.3, 2.0], "Ru from the precursor alone, with no sink for its carbon": [0, 0, 0, 0, 0, 0.025, 0], "Ru from the precursor alone, if its residues can form solids, and its carbon graphite, with no barrier": [0, 0, 0, 0, 0, 0.071, 1.9], "C left in broken ligands by its first dose": [9.1, 9.4, 9.4, 9.4, 9.5, 9.7, 12], "at_300_°C_where_the_cycles_give_no_growth": {"left_on_each_nm2": {"Si*": 13, "Ru(cyclo[CCHCHCHCH])(Cp)*": 0.86, "Ru(cyclo[CCHCHCHCH])*": 0.6, "Ru(Cp)*": 0.56}, "most_limiting_step": "Ru(cyclo[CCHCHCHCH])* → Ru* + cyclo[CCHCHCHCH]*, in the dose and purge of RuCp2. Its barrier on the bare face is 1.79 eV. Made ten times faster both ways, it raises the growth a few cycles later from 0.086 to 0.44, the most of 22 tried that pile up no residue. Over the last 20 of 200 more cycles the mean growth is 0.44 with that haste, and 0.086 without. It makes a bare adatom, which real growth may not need."}}, "optB88-vdW": {"outcomes": {"50 to 75 °C": "no growth of RuSi", "100 to 250 °C": "no growth of RuSi, with solid SiC favoured", "275 to 300 °C": "self-limited growth, off the film's composition, with solid SiC favoured", "325 to 350 °C": "self-limited growth, off the film's composition, with solid C favoured", "375 to 650 °C": "self-limited growth, off the film's composition"}, "°C": [100, 150, 200, 250, 300, 350, 400], "Ru in a cycle": [0, 0, 0, 0.038, 0.65, 1.0, 1.3], "Si in a cycle": [0, 0, 0, 0.057, 0.97, 1.5, 2.0], "Ru from the precursor alone, with no sink for its carbon": [0, 0, 0, 0, 0.0057, 0.0062, 0], "Ru from the precursor alone, if its residues can form solids, and its carbon graphite, with no barrier": [0, 0, 0, 0, 0.0072, 0.2, 1.9], "C left in broken ligands by its first dose": [8.4, 9.2, 9.4, 9.4, 9.6, 11, 12], "at_250_°C_where_the_cycles_give_no_growth": {"left_on_each_nm2": {"Si*": 12, "Ru(Cp)*": 2.2, "Ru(cyclo[CCHCHCHCH])(Cp)*": 0.41, "SiCl*": 0.22}, "most_limiting_step": "Ru(cyclo[CCHCHCHCH])* → Ru* + cyclo[CCHCHCHCH]*, in the dose and purge of RuCp2. Its barrier on the bare face is 1.60 eV. Made ten times faster both ways, it raises the growth a few cycles later from 0.038 to 0.13, the most of 21 tried that pile up no residue. Over the last 20 of 200 more cycles the mean growth is 0.13 with that haste, and 0.038 without. It makes a bare adatom, which real growth may not need."}}, "RPBE": {"outcomes": {"50 to 650 °C": "no growth of RuSi"}, "°C": [100, 150, 200, 250, 300, 350, 400], "Ru in a cycle": [0, 0, 0, 0, 0, 0, 0], "Si in a cycle": [0, 0, 0, 0, 0, 0, 0], "Ru from the precursor alone, with no sink for its carbon": [0, 0, 0, 0, 0, 0, 0], "Ru from the precursor alone, if its residues can form solids, and its carbon graphite, with no barrier": [0, 0, 0, 0, 0, 0, 0], "C left in broken ligands by its first dose": [0, 0, 0, 0, 0, 0, 0], "at_400_°C_where_the_cycles_give_no_growth": {"left_on_each_nm2": {"Si*": 6.1}, "most_limiting_step": "RuCp2* → Ru(cyclo[CCHCHCHCH])(Cp)* + H*, in the dose and purge of RuCp2. Its barrier on the bare face is 0.67 eV. Made ten times faster both ways, it raises the growth a few cycles later from 3.8e-07 to 3.8e-06, the most of 37 tried that pile up no residue. Over the last 20 of 200 more cycles the mean growth is 3.8e-06 with that haste, and 3.8e-07 without."}}, "rev-vdW-DF2, if every adsorbate crowds every other": {"50 to 425 °C": "no growth of RuSi", "450 °C": "no growth of RuSi; the precursor by itself deposits more if its residues can form RuC (which is unstable to its elements at 300 °C, and so stands for an impure film)", "475 °C": "no growth of RuSi", "500 to 650 °C": "no growth of RuSi; the precursor by itself deposits more if its residues can form RuC (which is unstable to its elements at 300 °C, and so stands for an impure film)"}, "rev-vdW-DF2, if a metal atom can join or leave the film with one halogen, as at a kink": {"50 °C": "no growth of RuSi", "75 to 275 °C": "no growth of RuSi, with solid SiC favoured", "300 to 375 °C": "self-limited growth, off the film's composition, with solid SiC favoured", "400 to 650 °C": "self-limited growth, off the film's composition"}}, "one_simulated_cycle": {"about": "Cycle 10 of rev-vdW-DF2's simulation at 350 °C, on each nm². Only the largest amounts are given.", "doses": [{"dose": "RuCp2", "gases_given_off_less_taken_up": {"RuCp2(g)": -1.2, "H2(g)": 0.58, "C2H2(g)": 0.019}, "left_after_its_purge": {"Si*": 11, "CHCHC*": 1.3, "Ru(cyclo[CCHCHCHCH])(Cp)*": 1.0, "cyclo[CCHCHCHCH]*": 0.31, "Ru(cyclo[CCHCHCHCH])*": 0.066}, "change_in_solids": {"Ru2Si3(s)": 0.11}}, {"dose": "SiH2Cl2", "gases_given_off_less_taken_up": {"SiH2Cl2(g)": -370000, "H2(g)": 370000, "SiCl2(g)": 370000, "SiHCl3(g)": 3.2, "CpH(g)": 1.6, "C2H4(g)": 1.3, "HCl(g)": 0.29}, "left_after_its_purge": {"Si*": 11, "C*": 0.53, "cyclo[CCHCHCHCH]*": 0.42, "C2*": 0.24, "CHCHC*": 0.18, "Ru(cyclo[CCHCHCHCH])*": 0.1}, "change_in_solids": {"Ru2Si3(s)": 0.44}}]}, "simulated_window_up_to_400_°C": {"rev-vdW-DF2": "none", "r²SCAN+rVV10": "none", "optB88-vdW": "none", "RPBE": "none", "agreement": "No functional has one.", "rev-vdW-DF2, if every adsorbate crowds every other": "none", "rev-vdW-DF2, if a metal atom can join or leave the film with one halogen, as at a kink": "none", "self-limited growth, without the window's other conditions": {"rev-vdW-DF2": "300 to 400 °C", "r²SCAN+rVV10": "325 to 400 °C", "optB88-vdW": "275 to 400 °C", "RPBE": "none"}}}